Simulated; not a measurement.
{"formula": "Sr3MnTiO7", "space_group": "I4mm", "property": "refractive index and optical absorption", "method": {"name": "r²SCAN+U by independent particles, moved to HSE06's gap, without excitons, local fields, phonons or spin–orbit coupling", "program": "dft", "known_error": "We have no test on magnets, and in our tests on 54 other crystals with direct gaps over 1.2 eV, it missed the refractive index measured below the gap by 3% on average."}, "notes": ["The onsets share the error of HSE06's gap. In our tests on 44 magnetic insulators of 3d metals, HSE06 missed the measured gap, mostly an edge of absorption, by 0.7 eV on average, and was usually too wide.", "The remaining notes are on the crystal's structure and ground state.", "In our tests on oxides, the gap in r²SCAN with a U missed measured ones by 0.5 eV on average, and was about as often too wide as too narrow.", "r²SCAN+U can choose the wrong magnetic order, or give one to a crystal that really has none."], "caution": "Some of these results are doubtful; see the notes after them.", "values": {"refractive_index_at_long_wavelengths": 2.24, "electronic_permittivity": 5.0, "refractive_index_at_589_nm": 2.41, "refractive_index_at_589_nm_by_polarisation": {"across c": 2.45, "along c": 2.34}, "birefringence_at_long_wavelengths": 0.015, "birefringence_at_589_nm": 0.113, "abbe_number": null, "onset_of_direct_absorption_at_1_per_μm_eV": 2.35, "onset_above_band_gap_eV": 0.35, "onset_of_direct_absorption_at_10_per_μm_eV": 3.08, "direct_absorption_at_589_nm_per_μm": 0.012, "efficiency_of_an_ideal_solar_cell_0.5_μm_thick_by_direct_absorption_percent": 13.2}, "structure": {"cell": {"a": 3.854, "c": 20.213}, "sites": [["Sr", "2a", 0, 0, 0], ["Sr", "2a", 0, 0, 0.1797], ["Sr", "2a", 0, 0, 0.3682], ["Mn", "2a", 0, 0, 0.5853], ["Ti", "2a", 0, 0, 0.7792], ["O", "2a", 0, 0, 0.4912], ["O", "2a", 0, 0, 0.6799], ["O", "2a", 0, 0, 0.8763], ["O", "4b", 0, 0.5, 0.0865], ["O", "4b", 0, 0.5, 0.2782]], "relaxed_in": "r²SCAN+U (U = 1.7 eV on Mn and 1.4 eV on Ti)", "starting_structure": "a calculated one, made by putting other elements into a structure from the Materials Project or the Crystallography Open Database and relaxing it with the learned potential PET-OMat"}, "ground_state": {"method": "r²SCAN+U", "program": "dft", "energy_above_hull_meV_per_atom": 11, "magnetic_order": "antiferromagnetic"}, "notes_on_the_results": {"notes": ["Every transition is moved up by 1.08 eV, which makes the least direct gap 2.00 eV, as in HSE06. That is also its band gap.", "The transition across r²SCAN+U's least direct gap is forbidden or nearly so: its Kane energy 2|p|²/m is under 0.01 eV. The first transition at that point whose mean Kane energy is 1 eV or more lies 0.40 eV higher.", "Direct absorption that is under 1 per μm, but can still matter in a thick piece, begins at the least direct gap of 2.00 eV.", "Some polarisation reaches 1 per μm at 2.32 eV, and at 2.93 eV all of them do, a spread of 0.61 eV. By axis, it is first reached at 2.33 eV across c and 2.93 eV along c.", "Up to 9 eV, the mean ε₂, smoothed, has peaks of 2.3 at 3.3 eV, 5.7 at 5.5 eV and 6.1 at 6.2 eV.", "Light of 589 nm lies above the direct gap, so the index there is the real part of a complex one, which we haven't tested and which can change fast with the wavelength. The mean index rises by 0.1272 from 656 to 486 nm, for an Abbe number of 11.1, which doesn't count, since the crystal absorbs at or near those wavelengths.", "Sunlight (AM1.5G) offers 14.7 mA/cm² above the band gap of 2.00 eV, of which a film 500 nm thick on a mirror, with no reflection at its front, absorbs 8.5. With only the radiative loss of a perfect absorber with that gap, a film's efficiency would be 13.2%. That is as uncertain as the absorption near the edge.", "The shift exceeds the gap that it corrects, so the strength of the absorption near the edge is uncertain. Where that absorption is strong, the index is uncertain too, even at long wavelengths. In a magnet one shift for all transitions is crude, and those within an ion's own shell, which colour many such crystals, are missing."]}, "run_times": {"this_property": ["HSE06 single point with band energies (24 atoms, 20 k-points, bands at 6 k-points, spin-polarised): 70 s on 16 vCPUs (AMD EPYC).", "r²SCAN+U single point with independent-particle optics, 2 runs (24 atoms, 128 k-points, spin-polarised): 96 s (1 k-point for the optics, 81 empty bands) and 27 min (117 empty bands) on 16 vCPUs (AMD EPYC).", "Together these used 7.9 vCPU-hours."]}}